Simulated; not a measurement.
{"material": "amorphous SiO₂/largely crystalline HfO₂ with an oxide layer of 50% La and 50% Li", "family": "dipole layers between amorphous silica and largely crystalline hafnia", "design": {"dopant": "La", "codopant": "Li", "share": 50}, "added_cations_1e14_per_cm2": {"La": 3.63, "Li": 3.63}, "method": "Learned potentials made this structure. NEP89 quenched the two films, and PET-MAD relaxed them, and then, with every mass set to 25 u, melted the middle of the stack at 5000 K, held it at 3200 K for 4.5 ps, cooled it to 1400 K in 9 ps and then to 100 K, and relaxed it. r²SCAN at 500 eV (PAW, Γ point, dipole correction) then relaxed it for up to 12 steps, towards 0.12 eV/Å. Atoms tagged 0 stayed where the potentials put them, and those tagged 2 moved as one body. The undoped stacks' and crystalline oxides' values were calculated beforehand in the DFT code, with the same PAW files. A threshold shift is the vacuum step of a blank, which is the same stack with a layer of HfO₂, less this stack's.", "check_against_measurements": "This method missed its check: for six elements, differences between mean shifts were 0.32 V off, where 0.25 was allowed and predicting no change gives 0.44. That supports a large change's direction, and not its size. The other quantities are unchecked. No measured shift was compared for Li.", "limits": "There is no silicon channel, gate metal or fixed charge, and the layer was put at the interface by hand. The potentials have no explicit long-range electrostatics. PET-MAD's energies favour large dipoles more than r²SCAN's do, so it probably exaggerates differences between layers. The slab's free faces can set its gap. The melt's height is fixed by an assumed volume for each oxide, which the added thickness mostly repeats.", "note": "This is one small glass. Its step scatters from glass to glass by 0.6 to 1.2 V, depending on the layer, so only the mean of many is a prediction. A state's shares are as the DFT code divides it among the atoms, and another division would give other shares.", "zero_of_the_shifts": "The blank only adds HfO₂ to HfO₂, which should shift nothing, yet its vacuum step lies 0.26 ± 0.05 V from that of the stack with no layer, for an unknown cause. So the zero of these shifts is unsure by about that much, and those from the blank were mostly more negative than the measured ones.", "threshold_shift_of_all_cells_V": {"mean": -0.989, "standard_error": 0.079, "cells": 128, "mean_from_the_stack_with_no_layer": -0.724}, "r2SCAN": {"vacuum_step_hafnia_less_silica_eV": -0.887, "slab_gap_eV": 4.098, "highest_filled_state_shares": {"O": 0.93, "Si": 0.02, "Hf": 0.0, "Li": 0.03, "La": 0.02}, "lowest_empty_state_shares": {"O": 0.53, "Si": 0.01, "Hf": 0.38, "Li": 0.02, "La": 0.05}, "threshold_shift_V": -0.342, "largest_force_left_eV_per_angstrom": 0.095, "dopants": {"La": {"effective_coordination_number": 5.27, "oxygen_bond_angstrom": 2.431, "share_of_its_oxygens_on_Si": 0.5, "share_of_its_oxygens_on_Hf": 0.56}, "Li": {"effective_coordination_number": 3.35, "oxygen_bond_angstrom": 1.97, "share_of_its_oxygens_on_Si": 0.57, "share_of_its_oxygens_on_Hf": 0.5}}, "Si_O_Si_bridges": 43, "oxygens_on_one_Si": 10, "O_O_bonds": 0}, "structure_from_the_learned_potentials": {"cell_angstrom": [10.5, 10.5, 28.0], "elements": "O Si O O Si Si O O O O O Si O Si O Si O O Si O O O O Si Si O Si O Si O Si O O O Si Si O O Si O O O Si O Si O Si Si Si O O O Si Si O O O Si O O O O O O O Si O O O O O O O O O Hf Hf O O O O O O O O Hf O O O O O O O Hf O O O O O O Hf Hf O O O O Hf O Hf Hf O O O Hf Hf O O O O Hf O O O Hf O Hf O O O Hf Hf Hf O Hf O Hf O Hf Hf Hf Hf O O Hf Li O Li La O La O Li La Li O O O La O O", "tags": "1000001100100110001011011011110010101011100100010011000011100010000010102122111222221221122212122111122111111221111212211121222222222211112211111111111111111111", "positions_angstrom": [[8.282, 9.483, 9.473], [5.124, 1.172, 6.07], [5.323, 3.706, 8.408], [8.865, 1.651, 5.772], [7.66, 2.62, 6.291], [10.136, 1.412, 6.743], [7.441, 3.156, 12.194], [3.618, 0.478, 10.354], [8.237, 4.099, 6.039], [4.528, 6.225, 8.414], [0.06, 8.739, 12.036], [8.641, 9.618, 7.899], [7.549, 8.554, 5.048], [3.316, 0.99, 11.88], [1.976, 0.118, 12.418], [0.167, 6.698, 8.434], [8.772, 8.165, 7.197], [3.753, 8.69, 8.875], [2.873, 10.0, 9.258], [9.89, 0.076, 7.621], [9.85, 4.328, 10.194], [2.889, 2.576, 11.861], [0.75, 8.021, 7.637], [9.732, 7.521, 11.373], [1.591, 9.167, 11.643], [2.434, 0.303, 7.933], [7.179, 8.712, 10.415], [8.163, 7.854, 11.434], [2.245, 3.525, 10.695], [3.297, 4.206, 9.736], [5.025, 7.752, 8.458], [9.002, 6.321, 5.229], [6.349, 1.807, 10.122], [10.246, 2.674, 7.771], [9.906, 1.478, 15.592], [6.013, 2.256, 8.604], [0.886, 8.693, 15.357], [3.163, 4.462, 7.01], [10.123, 2.867, 9.429], [1.56, 4.744, 11.532], [7.96, 0.794, 12.255], [3.552, 1.296, 5.689], [1.809, 5.321, 6.708], [4.48, 0.802, 12.947], [9.44, 5.14, 6.257], [1.423, 5.681, 8.261], [2.34, 0.419, 6.323], [10.425, 4.723, 11.682], [8.935, 7.883, 5.589], [7.305, 10.165, 7.175], [1.549, 9.508, 10.051], [10.248, 3.783, 12.969], [4.047, 4.688, 8.402], [1.264, 8.144, 6.088], [5.156, 1.198, 7.707], [0.493, 4.634, 5.988], [6.268, 7.762, 9.479], [7.651, 1.946, 11.139], [9.008, 1.955, 10.159], [9.471, 5.82, 7.735], [0.996, 1.225, 5.918], [10.416, 8.448, 5.185], [9.886, 6.154, 12.247], [2.024, 6.709, 5.842], [6.22, 2.295, 5.579], [6.49, 9.203, 6.127], [7.465, 2.416, 7.895], [5.609, 8.139, 6.982], [10.276, 7.162, 9.904], [2.268, 9.375, 5.801], [1.159, 2.58, 9.94], [5.518, 10.246, 5.392], [4.397, 4.962, 22.902], [2.948, 5.421, 18.909], [6.881, 10.211, 21.135], [8.356, 3.212, 22.521], [9.655, 8.571, 16.36], [5.42, 9.933, 17.19], [0.205, 7.28, 17.612], [1.631, 3.208, 21.136], [4.399, 8.46, 22.899], [6.878, 3.212, 21.139], [9.604, 3.22, 20.934], [4.399, 1.461, 22.899], [2.931, 6.343, 16.347], [5.766, 4.962, 21.429], [4.356, 10.213, 20.942], [4.694, 3.901, 17.097], [8.564, 4.534, 17.528], [1.631, 6.708, 21.138], [1.957, 1.456, 22.949], [9.651, 1.464, 22.888], [7.788, 2.342, 18.765], [0.518, 4.959, 21.421], [9.985, 2.011, 17.136], [7.211, 8.463, 22.95], [1.956, 4.956, 22.951], [0.469, 1.679, 19.304], [5.514, 8.521, 19.4], [5.64, 1.064, 19.253], [1.556, 1.545, 17.625], [0.521, 8.457, 21.419], [4.353, 6.714, 20.943], [5.611, 4.791, 19.238], [6.667, 4.474, 15.559], [0.483, 4.951, 15.737], [6.728, 3.699, 17.495], [3.876, 4.454, 14.245], [6.473, 8.43, 15.988], [0.521, 1.458, 21.418], [7.212, 1.46, 22.949], [6.577, 9.732, 14.474], [8.329, 7.439, 15.485], [7.028, 0.543, 17.942], [3.769, 3.602, 18.846], [1.957, 8.46, 22.949], [3.212, 1.615, 18.831], [6.88, 6.711, 21.139], [1.634, 10.209, 21.133], [1.346, 5.515, 17.502], [5.604, 7.086, 14.591], [3.202, 8.214, 18.409], [9.65, 4.964, 22.895], [9.584, 3.176, 18.813], [9.651, 8.46, 22.89], [8.357, 6.71, 22.523], [4.351, 3.217, 20.944], [9.604, 6.712, 20.934], [7.209, 4.961, 22.952], [3.102, 3.207, 22.528], [8.357, 10.21, 22.519], [5.768, 1.461, 21.428], [9.607, 10.212, 20.934], [3.104, 10.208, 22.525], [7.967, 9.267, 17.411], [4.842, 5.494, 15.568], [1.064, 1.539, 15.316], [4.576, 6.815, 18.834], [3.103, 6.707, 22.528], [5.769, 8.462, 21.427], [4.12, 10.134, 18.77], [5.643, 6.831, 17.141], [0.218, 4.884, 19.174], [2.533, 8.404, 16.391], [7.683, 9.589, 12.819], [3.624, 9.137, 15.036], [1.717, 10.263, 14.445], [8.831, 5.014, 14.913], [2.056, 3.49, 17.415], [1.869, 3.683, 14.316], [6.235, 9.433, 11.448], [9.505, 6.419, 19.023], [4.7, 8.673, 13.049], [9.153, 2.327, 12.928], [2.366, 10.25, 17.369], [9.431, 10.459, 15.56], [2.694, 8.115, 12.045], [6.49, 1.649, 14.058], [8.931, 2.436, 14.755], [6.689, 1.867, 16.519]]}, "structure_after_r2SCAN": {"cell_angstrom": [10.5, 10.5, 28.0], "elements": "O Si O O Si Si O O O O O Si O Si O Si O O Si O O O O Si Si O Si O Si O Si O O O Si Si O O Si O O O Si O Si O Si Si Si O O O Si Si O O O Si O O O O O O O Si O O O O O O O O O Hf Hf O O O O O O O O Hf O O O O O O O Hf O O O O O O Hf Hf O O O O Hf O Hf Hf O O O Hf Hf O O O O Hf O O O Hf O Hf O O O Hf Hf Hf O Hf O Hf O Hf Hf Hf Hf O O Hf Li O Li La O La O Li La Li O O O La O O", "tags": "1000001100100110001011011011110010101011100100010011000011100010000010102122111222221221122212122111122111111221111212211121222222222211112211111111111111111111", "positions_angstrom": [[8.295, 9.472, 9.471], [5.124, 1.172, 6.07], [5.323, 3.706, 8.408], [8.865, 1.651, 5.772], [7.66, 2.62, 6.291], [10.136, 1.412, 6.743], [7.468, 3.085, 12.176], [3.592, 0.435, 10.335], [8.237, 4.099, 6.039], [4.528, 6.225, 8.414], [0.033, 8.663, 12.024], [8.641, 9.618, 7.899], [7.549, 8.554, 5.048], [3.262, 0.903, 11.861], [1.908, 0.046, 12.356], [0.167, 6.698, 8.434], [8.772, 8.165, 7.197], [3.753, 8.69, 8.875], [2.84, 9.974, 9.245], [9.89, 0.076, 7.621], [9.844, 4.302, 10.151], [2.859, 2.497, 11.828], [0.75, 8.021, 7.637], [9.7, 7.448, 11.372], [1.542, 9.106, 11.573], [2.434, 0.303, 7.933], [7.181, 8.696, 10.389], [8.136, 7.802, 11.406], [2.254, 3.485, 10.676], [3.316, 4.188, 9.741], [5.025, 7.752, 8.458], [9.002, 6.321, 5.229], [6.349, 1.785, 10.106], [10.246, 2.674, 7.771], [9.898, 1.185, 15.426], [6.013, 2.256, 8.604], [0.824, 8.423, 15.154], [3.163, 4.462, 7.01], [10.129, 2.839, 9.418], [1.56, 4.712, 11.493], [7.965, 0.699, 12.17], [3.552, 1.296, 5.689], [1.809, 5.321, 6.708], [4.401, 0.674, 12.939], [9.44, 5.14, 6.257], [1.423, 5.681, 8.261], [2.34, 0.419, 6.323], [10.431, 4.654, 11.64], [8.935, 7.883, 5.589], [7.305, 10.165, 7.175], [1.49, 9.483, 9.99], [10.259, 3.643, 12.868], [4.047, 4.688, 8.402], [1.264, 8.144, 6.088], [5.156, 1.198, 7.707], [0.493, 4.634, 5.988], [6.291, 7.735, 9.444], [7.661, 1.891, 11.105], [9.022, 1.913, 10.134], [9.471, 5.82, 7.735], [0.996, 1.225, 5.918], [10.416, 8.448, 5.185], [9.846, 6.061, 12.219], [2.024, 6.709, 5.842], [6.22, 2.295, 5.579], [6.49, 9.203, 6.127], [7.465, 2.416, 7.895], [5.609, 8.139, 6.982], [10.265, 7.127, 9.905], [2.268, 9.375, 5.801], [1.168, 2.556, 9.908], [5.518, 10.246, 5.392], [4.386, 4.591, 22.682], [2.947, 5.051, 18.73], [6.87, 9.84, 20.915], [8.345, 2.84, 22.302], [9.638, 8.264, 16.217], [5.398, 9.602, 17.0], [0.253, 6.982, 17.428], [1.62, 2.837, 20.916], [4.388, 8.089, 22.679], [6.867, 2.841, 20.919], [9.593, 2.848, 20.714], [4.388, 1.09, 22.679], [2.931, 5.989, 16.153], [5.755, 4.591, 21.209], [4.346, 9.842, 20.722], [4.684, 3.586, 16.877], [8.509, 4.269, 17.407], [1.62, 6.337, 20.918], [1.946, 1.085, 22.729], [9.64, 1.092, 22.668], [7.773, 1.989, 18.544], [0.507, 4.587, 21.201], [10.009, 1.797, 16.931], [7.2, 8.091, 22.73], [1.945, 4.584, 22.731], [0.431, 1.311, 19.092], [5.499, 8.154, 19.182], [5.622, 0.716, 19.048], [1.539, 1.199, 17.435], [0.51, 8.086, 21.199], [4.342, 6.342, 20.724], [5.616, 4.42, 19.02], [6.65, 4.113, 15.346], [0.434, 4.67, 15.603], [6.715, 3.387, 17.317], [3.899, 4.112, 14.06], [6.466, 8.111, 15.809], [0.51, 1.086, 21.198], [7.201, 1.089, 22.729], [6.546, 9.478, 14.357], [8.34, 7.146, 15.287], [6.997, 0.202, 17.729], [3.767, 3.243, 18.622], [1.946, 8.088, 22.73], [3.196, 1.261, 18.613], [6.869, 6.34, 20.92], [1.623, 9.837, 20.913], [1.351, 5.178, 17.346], [5.607, 6.787, 14.382], [3.194, 7.852, 18.196], [9.639, 4.592, 22.675], [9.552, 2.84, 18.622], [9.64, 8.088, 22.67], [8.346, 6.338, 22.303], [4.34, 2.845, 20.724], [9.593, 6.341, 20.714], [7.198, 4.59, 22.732], [3.091, 2.836, 22.308], [8.346, 9.838, 22.3], [5.758, 1.089, 21.208], [9.596, 9.84, 20.714], [3.093, 9.836, 22.305], [7.936, 8.911, 17.255], [4.848, 5.189, 15.36], [1.05, 1.201, 15.134], [4.568, 6.463, 18.62], [3.092, 6.336, 22.308], [5.758, 8.09, 21.207], [4.091, 9.78, 18.56], [5.656, 6.483, 16.935], [0.218, 4.531, 18.971], [2.444, 8.047, 16.208], [7.7, 9.494, 12.806], [3.583, 8.796, 14.902], [1.712, 10.002, 14.34], [8.793, 4.75, 14.725], [2.073, 3.148, 17.179], [1.868, 3.396, 14.276], [6.208, 9.419, 11.383], [9.457, 6.026, 18.801], [4.706, 8.472, 12.93], [9.242, 2.112, 12.81], [2.315, 9.888, 17.194], [9.373, 10.184, 15.489], [2.661, 8.056, 11.921], [6.448, 1.528, 13.962], [8.943, 2.159, 14.59], [6.644, 1.551, 16.332]]}, "run_times": ["melt and quench of 2 cells with the learned potential PET-MAD, 64 runs (160 atoms): 3,018 to 5,734 s each on 4 vCPUs (AMD EPYC, Intel Xeon).", "r²SCAN relaxation, 128 runs (160 atoms): 147 to 932 s each on 16 vCPUs (AMD EPYC, Intel Xeon).", "HSE06 single point, 4 runs (160 atoms): 391 to 880 s each on 16 vCPUs (AMD EPYC, Intel Xeon)."]}